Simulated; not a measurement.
{"formula": "Mg2GeSe4", "space_group": "Pnma", "property": "relaxed structure and ground state", "method": {"name": "PBE0", "program": "dft", "in_general": "The crystal is relaxed with density functional theory in a plane-wave PAW code, using PBE0, a hybrid functional with a quarter of exact exchange, with spin. DFT starts from a learned potential's guess (PET-MAD or PET-OMat) where that lies near the starting structure, and from the starting structure too where the guess goes far. A few collinear magnetic orders are tried wherever a moment survives, and the relaxation keeps the starting symmetry unless such an order lowers it. All this is at 0 K, for perfectly ordered crystals, without zero-point energy, spin–orbit coupling, a Hubbard U or long-range dispersion forces. Here r²SCAN relaxes each crystal first and searches its magnetic orders. PBE0 then relaxes it again on a coarser k-mesh, and its energy is corrected to the usual mesh by the change that r²SCAN shows between the two. In HSE06, where we tested it, that leaves an error of about 2 meV per atom in an insulator, and up to 20 in a metal. Where both functionals give a crystal no moments and a gap of over 0.15 eV, and r²SCAN shows that the coarser mesh displaces its structure, that is corrected in the same way.", "caveats": ["Here k is in the reciprocal axes of the conventional cell. PBE0 is meant for wide gaps. In our tests, those that it put under 5 eV were 0.5 eV too wide on average, though ZnO's and AgCl's were a little too narrow."]}, "structure": {"cell": {"a": 13.517, "b": 7.862, "c": 6.329}, "sites": [["Mg", "4a", 0, 0, 0], ["Mg", "4c", 0.2311, 0.25, 0.4972], ["Ge", "4c", 0.4114, 0.25, 0.911], ["Se", "4c", 0.0702, 0.25, 0.7472], ["Se", "4c", 0.407, 0.25, 0.2791], ["Se", "8d", 0.1678, 0.5165, 0.2459]], "relaxed_in": "PBE0", "starting_structure": "a calculated one from the Materials Project", "before_relaxation": {"space_group": "Pnma", "cell": {"a": 13.5, "b": 7.854, "c": 6.338}, "sites": [["Mg", "4a", 0, 0, 0], ["Mg", "4c", 0.2308, 0.25, 0.4973], ["Ge", "4c", 0.4114, 0.25, 0.9104], ["Se", "4c", 0.0708, 0.25, 0.7481], ["Se", "4c", 0.4071, 0.25, 0.2784], ["Se", "8d", 0.1681, 0.5156, 0.245]]}}, "values": {"volume_Å3_per_atom": 24.02, "density_g_per_cm3": 4.32, "formation_energy_eV_per_atom": -0.972, "band_gap_eV": 3.16, "least_direct_gap_eV": 3.3, "magnetic_order": "none"}, "notes_on_the_results": {"notes": ["Relaxed Mg₂GeSe₄: space group Pnma, 28 atoms in the primitive cell, 24.02 Å³ per atom, 4.32 g/cm³", "Neighbours: Mg1 has 6 Se (2 at 2.71, 2 at 2.72 and 2 at 2.75 Å) [MgSe₆ octahedron, angles 83 to 97°]. Mg2 has 6 Se at 2.69 to 2.78 Å [MgSe₆ octahedron, angles 82 to 98°]. Ge has 4 Se (1 at 2.33 and 3 at 2.37 Å) [GeSe₄ tetrahedron, angles 102 to 116°]. Se1 has 1 Ge at 2.37 Å and 3 Mg (1 at 2.69 and 2 at 2.71 Å). Se2 has 1 Ge at 2.33 Å and 3 Mg (2 at 2.72 and 1 at 2.75 Å). Se3 has 1 Ge at 2.37 Å and 3 Mg (1 at 2.75, 1 at 2.77 and 1 at 2.78 Å). The shortest Mg–Ge distance is 3.47 Å and Mg–Mg 3.93 Å.", "Formation energy: −0.972 eV per atom, from hcp Mg (space group P6_3/mmc), Ge (space group Fd-3m) and trigonal Se (space group P3_121).", "Magnetism: no moments.", "r²SCAN had relaxed the crystal to 24.02 Å³ per atom.", "Band gap (PBE0): 3.16 eV, indirect, from Γ to a point near k = (0, 0, 0.33). The least direct gap is 3.30 eV, at a point near k = (0, 0, 0.3). On this structure r²SCAN's gap is 1.91 eV, and its least direct gap is 2.07 eV. Here k is in the reciprocal axes of the conventional cell. PBE0 is meant for wide gaps. In our tests, those that it put under 5 eV were 0.5 eV too wide on average, though ZnO's and AgCl's were a little too narrow."]}, "run_times": {"this_calculation": ["The learned potential PET-MAD, first guess at the structure, which DFT may not use (28 atoms): 11 s on 4 vCPUs (Intel Xeon).", "r²SCAN single point, 2 runs (28 atoms): 12 s (8 k-points) and 48 s (18 k-points, spin-polarised) on 4 vCPUs (AMD EPYC).", "r²SCAN single point, 2 runs (28 atoms, 72 k-points): 16 to 17 s each on 16 vCPUs.", "r²SCAN relaxation (28 atoms, 18 k-points, 4 steps): 14 s on 16 vCPUs (Intel Xeon).", "PBE0 relaxation (28 atoms, 8 k-points, 5 steps): 91 s on 16 vCPUs (AMD EPYC).", "r²SCAN single point with band energies, 2 runs (28 atoms, 18 k-points): 23 s (bands at 37 k-points) and 31 s (bands at 23 k-points) on 16 vCPUs.", "PBE0 single point with band energies (28 atoms, 18 k-points, bands at 1 k-point): 40 s on 32 vCPUs (AMD EPYC).", "Together these used 77 vCPU-minutes."]}}